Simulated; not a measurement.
{"formula": "Sr6Sb2AsSe", "space_group": "P2_1/c", "property": "Mössbauer parameters", "of": {"nucleus": "121Sb"}, "method": {"name": "r²SCAN+rVV10", "program": "dft", "known_error": "In our tests its isomer shifts missed 16 measured ones by 0.5 mm/s on average, and its quadrupole couplings missed 83 measured ones of various elements, three of them Sb's, by 10% in the median."}, "notes": ["The parameters are for atoms at rest. Velocities are for the γ ray of 37.13 keV. The coupling is eQVzz, for the ground level's tabulated quadrupole moment Q of −543 mb (Stone, IAEA, INDC(NDS)-0833, 2021).", "The hyperfine field rests on the calculated magnetic order, leaves out its orbital and dipolar parts, and isn't given as a value. At Sb in Pd₂MnSb it was 15% too large (Phys. Rev. C 13, OSTI 7362589).", "The isomer shift is against InSb, from the density at the nucleus by a straight line that is fitted to the measured shifts of 16 sites. In our tests that line put InSb itself at +0.47 mm/s, and not at zero. How well it ranks similar crystals hasn't been tested.", "Spin–orbit coupling is left out, which can move the gradients at and beside Sb. In our tests it moved some heavy elements' by next to nothing, and Bi's in Bi₂Se₃ by over half.", "The gradients are those of the magnetic state, whose order, uneven filling of the orbitals or slight distortion can give a site a gradient or an asymmetry that the structure's symmetry forbids."], "caution": "The crystal's structure or ground state is in some doubt; see the notes after the results.", "structure": {"cell": {"a": 7.658, "b": 8.63, "c": 13.465, "beta": 124.36}, "sites": [["Sr", "4e", 0.108, 0.0544, 0.248], ["Sr", "4e", 0.2408, 0.6924, 0.066], ["Sr", "4e", 0.3883, 0.184, 0.0669], ["Sb", "4e", 0.2895, 0.0967, 0.748], ["As", "2a", 0, 0, 0], ["Se", "2d", 0.5, 0, 0.5]], "relaxed_in": "r²SCAN+rVV10", "starting_structure": "a calculated one from the Alexandria database"}, "values": {"sites": {"Sb": {"isomer_shift_mm_per_s": 1.16, "quadrupole_coupling_mm_per_s": 3.01, "Vzz_1e21_V_per_m2": -6.87, "asymmetry": 0.78, "Vzz_axis": "towards a neighbouring Sr", "contact_hyperfine_field_T": null}}}, "ground_state": {"method": "r²SCAN+rVV10", "program": "dft", "energy_above_hull_meV_per_atom": 112, "magnetic_order": "ferromagnetic", "kind_of_order_is_decided_in_this_method": false}, "notes_on_the_results": {"notes": ["At Sb the calculation gives a contact hyperfine field of +8.3 T, counted as positive along the crystal's net spin moment.", "By Löwdin's projections, Sb's valence shell holds 1.50 s and 4.04 p electrons, of which the p orbital along the axis of Vzz holds 1.37 electrons, and the two across it 1.34 each on average. These counts move charge from anions to cations, so they compare only between sites with like neighbours, and to about 0.03 electron. In our tests an imbalance of under 0.2 electron followed the gradient poorly. In a few test crystals an s electron was worth about −19 mm/s of shift, and a p electron +1.", "The remaining notes are on the crystal's structure and ground state.", "DFT often gives a metal weak moments that the real one lacks, so this one's may not be real."]}, "run_times": {"this_property": ["r²SCAN+rVV10 single point with electric field gradients, 2 runs (20 atoms, spin-polarised): 1.9 min (126 k-points) and 6.8 min (280 k-points) on 16 vCPUs (Intel Xeon).", "r²SCAN+rVV10 single point (20 atoms, 126 k-points, spin-polarised): 3.5 min on 16 vCPUs (Intel Xeon).", "Together these used 3.3 vCPU-hours."]}}